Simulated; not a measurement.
{"film": "amorphous sp²-bonded BN", "gas": "H₂", "bond": "B–N", "reaction": "B–N + H₂ → B–H + H–N", "method": "Plane-wave PAW DFT in VASP 6.6.1, at Γ, in fixed periodic cells with one molecule and no spin. The learned potential PET-MAD, with D3(BJ), proposed paths from each bond's roomiest sides, chose the bonds that DFT repeats, and chose the optimiser's steps. r²SCAN+rVV10 converged every minimum and saddle on its own forces at 400 eV, and relaxed down both sides of each saddle. Vibrations, and the energies that an outcome or a doubt quotes, are also at those settings. The other energies are single points at those structures, at 600 eV and with harder PAW datasets for most non-metals, in r²SCAN+rVV10, r²SCAN, rev-vdW-DF2 and PBE0-D3(BJ), of which the last three may prefer other structures. The top and the products were also tried as a triplet and with opposed spins, in r²SCAN+rVV10.", "cells": "The film is modelled by 5 periodic cells, with no surface, which were chosen from 12 for a low energy and a wide gap. Each was built from chosen groups, with no dangling bond, by Wooten, Winer and Weaire's bond switching on our own rough springs, at a chosen 2.1 g/cm³, so its chemistry is assumed, and a deposited film has more defects. The learned potential PET-MAD-S 1.6 then relaxed each, with or without a brief anneal, and kept whichever of 20 or more local disturbances lowered it, and r²SCAN+rVV10 relaxed it to zero stress. This record uses 3 of them, with their atoms relaxed again in VASP.", "atoms_in_a_cell": {"B": 66, "N": 66}, "check_against_measurements": "These reactions missed our check against the literature, which is thin, and covers only H₂O and H₂ at Si–O, Ge–O, Si–Si and Si–N. With zero-point energies, r²SCAN+rVV10's lowest energies of reaction were 0.5 to 1.6 eV under four measured enthalpies, in silica, a sodium silicate and amorphous silicon, with one sign right. That mean error of 1.1 eV, or 530% of their size, misses both our first mark of 35% and the looser 0.3 eV that replaced it. Looking afterwards, we found each measured value between our lowest and typical ones, so these quickly made cells' most strained bonds are probably weaker than those that such measurements see. Only two of three measured orders were right, as H₂ came out harder to free from silicon than from its nitride. Two barriers met their mark of 25% on average, which says little: H₂'s release from silicon was 36% too high, and SiO₂'s typical barrier for H₂O matched a value that a model only extrapolates from the growth of cracks.", "known_errors": "In 14 such reactions of small molecules, all four functionals put the top too low against CCSD(T), by 0.16 to 0.23 eV on average (12 to 18%). So their agreement doesn't bound the error, and a rate may be 10³ to 10⁴ times too high at 25 °C, though tunnelling would raise the true one. Their energies of reaction were 0.03 to 0.05 eV off (4 to 8%). At 26 bonds in films, none of them a sulphide or selenide, our second DFT code agreed in r²SCAN+rVV10 to about 0.01 eV (1 to 2%). So did a 2×2×2 mesh, but for In₂O₃ and silicon's Si–Si, where it was 0.05 to 0.08 eV higher (3 to 13%). The search can miss the molecule's lowest pose near a bond, which leaves a barrier too low. The rest is by the learned potential. In a cell twice as wide, tops moved by 0.05 eV on average (3%) and products by 0.08 eV (13%), mostly down. The choice of random bonds leaves a typical value unsure by about 0.2 eV (11% of a top, and 27% of an energy of reaction), and a lowest value depends on these cells' few most strained bonds. In eight cases of silicon's compounds with no metal, a search with twice the effort moved no lowest or median top or energy of reaction by over 0.07 eV (7% of their mean size).", "definitions": "The molecule H–Y splits across one of the film's bonds M–X, to give M–Y and X–H. Here M is B, X is N, and Y is the molecule's other H. Energies over the free gas include the strain of making room in a cell of fixed volume, which a surface would spare, and which can outweigh the bonds' own energies in a dense film or for a large molecule. The molecule reacts alone, inside the film. A second molecule, a surface, a charge or a radical can lower the barrier greatly. Other reactions, as where H goes to an atom that isn't bonded to M, weren't searched, and may be easier or end lower. These products too may lie lower once they have moved further apart. The top is the path's highest saddle, and the barrier counts from the lowest minimum found before it, which is usually the intact molecule near the bond or bound to M. Its way through the film to that minimum isn't included, and may be the slower step. The potential also proposed other forms of the molecule and of the products near the path's two ends, and the ways between those and the path weren't followed. The energy of reaction is that of the products' lowest form found. Where the film relaxed lower once the gas was taken away, energies count from that. Rates are for one bond, by harmonic transition-state theory, with no tunnelling or back reaction. Only the molecule, M, X and X's own H vibrate, none more softly than 60 cm⁻¹. A prefactor goes with the barrier as given, and so holds the zero-point term. The rate at 1 bar is the rate once there times the chance that a molecule is there, in equilibrium with an ideal gas, and free energies have each gas at 1 bar. The film needn't last at these temperatures.", "search": "The cells have 594 such bonds. The potential searched 24 at random, and 24 more whose tops or products were their cell's lowest in a quicker look at the rest. At the random ones it found a saddle at 21, products that didn't last at 2 and the molecule falling apart once it was put there at 1. Those counts aren't DFT's.", "summary_eV": {"the lowest top over the free gas": {"r²SCAN+rVV10": 0.19, "r²SCAN": 0.3, "rev-vdW-DF2": 0.18, "PBE0-D3(BJ)": 0.12}, "the barrier at the bond with the lowest top": {"r²SCAN+rVV10": 0.37, "r²SCAN": 0.36, "rev-vdW-DF2": 0.37, "PBE0-D3(BJ)": 0.31}, "the lowest energy of reaction": {"r²SCAN+rVV10": -2.55, "r²SCAN": -2.46, "rev-vdW-DF2": -2.38, "PBE0-D3(BJ)": -2.67}, "a typical top over the free gas": {"r²SCAN+rVV10": 1.94, "r²SCAN": 2.04, "rev-vdW-DF2": 1.92, "PBE0-D3(BJ)": 1.82, "note": "It's over 3 bonds. M and X stay bonded at 2 of them."}, "a typical barrier": {"r²SCAN+rVV10": 1.59, "r²SCAN": 1.58, "rev-vdW-DF2": 1.58, "PBE0-D3(BJ)": 1.52, "note": "It's over 3 bonds. M and X stay bonded at 2 of them."}, "a typical energy of reaction": {"r²SCAN+rVV10": 0.45, "r²SCAN": 0.55, "rev-vdW-DF2": 0.49, "PBE0-D3(BJ)": 0.33, "note": "It's over 3 bonds. M and X stay bonded at 2 of them."}}, "methods_agree_on": {"the sign of the lowest energy of reaction": true, "the sign of a typical energy of reaction": true, "the order of the bonds' tops": true, "the order of their energies of reaction": true}, "bonds": [{"cell": 1, "atoms_M_and_X": [34, 80], "chosen_for": "a low top", "outcome": "The path has 3 saddles. On the way H rests on another atom than X. The products' lowest form is 0.11 eV under the path's own end.", "over_the_free_gas_and_the_bare_film_eV": {"before the top": {"r²SCAN+rVV10": -0.18, "r²SCAN": -0.07, "rev-vdW-DF2": -0.19, "PBE0-D3(BJ)": -0.18}, "top": {"r²SCAN+rVV10": 0.19, "r²SCAN": 0.3, "rev-vdW-DF2": 0.18, "PBE0-D3(BJ)": 0.12}, "products": {"r²SCAN+rVV10": -1.59, "r²SCAN": -1.5, "rev-vdW-DF2": -1.51, "PBE0-D3(BJ)": -1.77}}, "barrier_eV": {"r²SCAN+rVV10": 0.37, "r²SCAN": 0.36, "rev-vdW-DF2": 0.37, "PBE0-D3(BJ)": 0.31}, "r²SCAN+rVV10": {"zero-point_energies_to_add_eV": {"before the top": 0.05, "top": 0.14, "products": 0.31}, "top's_imaginary_wavenumber_with_the_rest_of_the_film_held_per_cm": 357, "each_step's_start,_saddle_and_end_over_the_path's_start,_at_the_search's_settings,_eV": [[0.0, 0.36, -0.2], [-0.2, -0.2, -2.14], [-2.14, 0.27, -1.28]], "bare_film": {"M's_neighbours_Å": "N 1.44, N 1.46, N 1.48", "X's_neighbours_Å": "B 1.43, B 1.48, B 1.51", "angles_at_X_from_M_degrees": [102, 143], "distances_Å": {"M–X": 1.48}, "Bader_charges": {"M": 2.28, "X": -2.26}, "gap_at_Γ_eV": {"r²SCAN+rVV10": 2.6, "PBE0-D3(BJ)": 4.21}}, "before the top": {"distances_Å": {"M–X": 1.48, "M–Y": 4.46, "Y–H": 0.75, "X–H": 5.7}, "Bader_charges": {"M": 2.28, "X": -2.26, "Y": -0.03, "H": 0.02}, "Y's_neighbours_Å": "H 0.75", "gap_at_Γ_eV": {"r²SCAN+rVV10": 2.6, "PBE0-D3(BJ)": 4.21}}, "top": {"distances_Å": {"M–X": 1.54, "M–Y": 1.76, "Y–H": 0.84, "X–H": 2.41}, "Bader_charges": {"M": 2.24, "X": -2.24, "Y": 0.28, "H": -0.3}, "gap_at_Γ_eV": {"r²SCAN+rVV10": 2.54, "PBE0-D3(BJ)": 4.13}}, "products": {"distances_Å": {"M–X": 3.22, "M–Y": 1.19, "Y–H": 2.73, "X–H": 1.01}, "Bader_charges": {"M": 2.13, "X": -1.93, "Y": -0.63, "H": 0.4}, "Y's_neighbours_Å": "B 1.19", "other_bonds_changed": {"made": {"B–N": 1}}, "gap_at_Γ_eV": {"r²SCAN+rVV10": 2.68, "PBE0-D3(BJ)": 4.29}}, "atoms_about_M_at_the_top_Å": "B(M) 0.00 0.00 0.00; N 0.05 -0.79 -1.25; N -1.19 -0.33 0.84; H(H) -0.36 1.45 -0.28; N(X) 1.43 0.07 0.57; H(Y) 0.10 1.46 -0.99; B 0.92 -0.27 -2.23; B -0.24 -2.16 -1.09; B 1.96 -1.32 0.68; B -1.56 0.77 1.75; B -1.62 -1.69 0.88; N 1.15 1.17 -2.17; B 2.43 1.07 0.76; N -1.36 -2.60 -0.27; B 2.37 1.56 -1.44; B 0.28 0.01 3.28; N 2.47 2.18 -0.13; N 2.62 -1.95 -0.44; N 1.85 -2.02 1.92; N -2.63 1.72 1.49; N 1.73 0.16 3.37; B 2.21 -1.20 3.05; N 3.48 0.98 1.78; B 1.07 1.96 -3.39; B 2.62 1.24 2.99", "rates": {"25 °C": {"log10_prefactor_per_s": 9.6, "log10_rate_once_there_per_s": 3.4, "log10_rate_at_1_bar_per_s": 2.0, "its_range_over_the_methods": [0.2, 3.1], "free_energy_of_reaction_eV": -0.99}, "400 °C": {"log10_prefactor_per_s": 9.8, "log10_rate_once_there_per_s": 7.0, "log10_rate_at_1_bar_per_s": 4.4, "its_range_over_the_methods": [3.7, 4.9], "free_energy_of_reaction_eV": -0.5}, "900 °C": {"log10_prefactor_per_s": 9.7, "log10_rate_once_there_per_s": 8.1, "log10_rate_at_1_bar_per_s": 5.3, "its_range_over_the_methods": [4.9, 5.6], "free_energy_of_reaction_eV": 0.15}}}}, {"cell": 2, "atoms_M_and_X": [20, 123], "chosen_for": "a low top and low products", "outcome": "The path has one saddle.", "over_the_free_gas_and_the_bare_film_eV": {"before the top": {"r²SCAN+rVV10": 0.09, "r²SCAN": 0.2, "rev-vdW-DF2": 0.13, "PBE0-D3(BJ)": 0.06}, "top": {"r²SCAN+rVV10": 1.0, "r²SCAN": 1.11, "rev-vdW-DF2": 1.04, "PBE0-D3(BJ)": 0.97}, "products": {"r²SCAN+rVV10": -2.55, "r²SCAN": -2.46, "rev-vdW-DF2": -2.38, "PBE0-D3(BJ)": -2.67}}, "barrier_eV": {"r²SCAN+rVV10": 0.92, "r²SCAN": 0.91, "rev-vdW-DF2": 0.91, "PBE0-D3(BJ)": 0.91}, "r²SCAN+rVV10": {"zero-point_energies_to_add_eV": {"before the top": 0.13, "top": 0.16, "products": 0.32}, "top's_imaginary_wavenumber_with_the_rest_of_the_film_held_per_cm": 809, "bare_film": {"M's_neighbours_Å": "N 1.45, N 1.48, N 1.51", "X's_neighbours_Å": "B 1.51, B 1.51, B 1.52", "angles_at_X_from_M_degrees": [105, 135], "distances_Å": {"M–X": 1.51}, "Bader_charges": {"M": 2.28, "X": -2.23}, "gap_at_Γ_eV": {"r²SCAN+rVV10": 2.6, "PBE0-D3(BJ)": 4.25}}, "before the top": {"distances_Å": {"M–X": 1.51, "M–Y": 2.32, "Y–H": 0.75, "X–H": 2.99}, "Bader_charges": {"M": 2.28, "X": -2.23, "Y": 0.02, "H": -0.03}, "Y's_neighbours_Å": "H 0.75", "gap_at_Γ_eV": {"r²SCAN+rVV10": 2.58, "PBE0-D3(BJ)": 4.23}}, "top": {"distances_Å": {"M–X": 1.99, "M–Y": 1.36, "Y–H": 0.91, "X–H": 1.56}, "Bader_charges": {"M": 2.2, "X": -2.01, "Y": -0.36, "H": 0.22}, "gap_at_Γ_eV": {"r²SCAN+rVV10": 2.67, "PBE0-D3(BJ)": 4.3}}, "products": {"distances_Å": {"M–X": 3.42, "M–Y": 1.19, "Y–H": 4.1, "X–H": 1.01}, "Bader_charges": {"M": 2.13, "X": -1.91, "Y": -0.63, "H": 0.42}, "Y's_neighbours_Å": "B 1.19", "gap_at_Γ_eV": {"r²SCAN+rVV10": 2.76, "PBE0-D3(BJ)": 4.38}}, "atoms_about_M_at_the_top_Å": "B(M) 0.00 0.00 0.00; H(Y) 0.13 1.04 0.87; H(H) 0.56 1.27 0.10; N -1.37 -0.17 -0.41; N 0.91 -1.05 0.39; N(X) 0.97 1.03 -1.39; B -1.58 -1.10 -1.49; B 1.32 -1.95 -0.74; B -2.17 1.00 -0.67; B 2.16 0.19 -1.64; B 1.59 -1.61 1.56; N 2.03 -1.30 -1.82; B 1.00 2.48 -1.75; N -1.12 3.27 0.34; N 3.51 0.83 -1.58; N 0.95 3.43 1.69; N -0.12 3.49 -1.94; B 0.07 4.08 0.73; N 2.31 3.09 -1.80; B 3.47 2.29 -1.56", "rates": {"25 °C": {"log10_prefactor_per_s": 12.0, "log10_rate_once_there_per_s": -3.5, "log10_rate_at_1_bar_per_s": -12.1, "its_range_over_the_methods": [-13.9, -11.5], "free_energy_of_reaction_eV": -1.94}, "400 °C": {"log10_prefactor_per_s": 12.1, "log10_rate_once_there_per_s": 5.2, "log10_rate_at_1_bar_per_s": -1.7, "its_range_over_the_methods": [-2.6, -1.5], "free_energy_of_reaction_eV": -1.45}, "900 °C": {"log10_prefactor_per_s": 12.0, "log10_rate_once_there_per_s": 8.0, "log10_rate_at_1_bar_per_s": 1.8, "its_range_over_the_methods": [1.3, 1.9], "free_energy_of_reaction_eV": -0.78}}}}, {"cell": 3, "atoms_M_and_X": [14, 85], "chosen_for": "being typical", "outcome": "The path has one saddle. The products' lowest form is 0.29 eV under the path's own end. M and X stay bonded in the products.", "over_the_free_gas_and_the_bare_film_eV": {"before the top": {"r²SCAN+rVV10": 1.27, "r²SCAN": 1.39, "rev-vdW-DF2": 1.26, "PBE0-D3(BJ)": 1.16}, "top": {"r²SCAN+rVV10": 1.94, "r²SCAN": 2.05, "rev-vdW-DF2": 1.93, "PBE0-D3(BJ)": 1.79}, "products": {"r²SCAN+rVV10": 0.12, "r²SCAN": 0.24, "rev-vdW-DF2": 0.16, "PBE0-D3(BJ)": 0.0}}, "barrier_eV": {"r²SCAN+rVV10": 0.67, "r²SCAN": 0.66, "rev-vdW-DF2": 0.67, "PBE0-D3(BJ)": 0.63}, "r²SCAN+rVV10": {"zero-point_energies_to_add_eV": {"before the top": 0.18, "top": 0.17, "products": 0.33}, "top's_imaginary_wavenumber_with_the_rest_of_the_film_held_per_cm": 1253, "bare_film": {"M's_neighbours_Å": "N 1.45, N 1.46, N 1.47", "X's_neighbours_Å": "B 1.45, B 1.45, B 1.50", "angles_at_X_from_M_degrees": [116, 130], "distances_Å": {"M–X": 1.45}, "Bader_charges": {"M": 2.28, "X": -2.28}, "gap_at_Γ_eV": {"r²SCAN+rVV10": 2.4, "PBE0-D3(BJ)": 4.03}}, "before the top": {"distances_Å": {"M–X": 1.47, "M–Y": 1.76, "Y–H": 0.75, "X–H": 2.2}, "Bader_charges": {"M": 2.28, "X": -2.28, "Y": 0.03, "H": -0.05}, "Y's_neighbours_Å": "H 0.75", "gap_at_Γ_eV": {"r²SCAN+rVV10": 2.51, "PBE0-D3(BJ)": 4.15}}, "top": {"distances_Å": {"M–X": 1.59, "M–Y": 1.32, "Y–H": 1.02, "X–H": 1.35}, "Bader_charges": {"M": 2.23, "X": -2.13, "Y": -0.48, "H": 0.34}, "gap_at_Γ_eV": {"r²SCAN+rVV10": 2.6, "PBE0-D3(BJ)": 4.24}}, "products": {"distances_Å": {"M–X": 1.75, "M–Y": 1.19, "Y–H": 2.76, "X–H": 1.03}, "Bader_charges": {"M": 2.16, "X": -1.98, "Y": -0.66, "H": 0.47}, "Y's_neighbours_Å": "B 1.19", "gap_at_Γ_eV": {"r²SCAN+rVV10": 2.56, "PBE0-D3(BJ)": 4.22}}, "atoms_about_M_at_the_top_Å": "B(M) 0.00 0.00 0.00; H(Y) 0.17 -1.31 0.04; H(H) 0.81 -0.90 0.72; N -1.45 0.19 -0.21; N 0.87 0.41 -1.17; N(X) 0.68 0.25 1.42; B -1.80 1.53 -0.60; B 0.44 -0.14 -2.40; B -2.27 -1.00 -0.01; B 1.68 1.59 -1.18; B 1.53 1.45 1.64; B 0.44 -0.56 2.61; B 0.13 2.72 0.50; N -0.20 -1.50 -2.37; N -1.26 2.57 0.28; B -1.62 -1.11 -2.30; N -2.52 -1.68 -1.23; B 1.69 -2.80 0.17; N 0.76 2.72 1.77; B 0.51 -2.67 -1.94; N -0.80 -1.17 3.11; N 1.86 -2.56 -1.31; N 2.52 -2.08 1.13; B -1.62 -2.08 2.23; N 3.37 -0.73 -0.75; N 0.52 -3.56 0.64; B 3.44 -1.08 0.61; N 1.70 -0.88 3.25; N 2.91 1.66 1.79; B -0.47 -3.96 -0.36; B 2.40 -1.96 2.61", "rates": {"25 °C": {"log10_prefactor_per_s": 12.8, "log10_rate_once_there_per_s": 1.5, "log10_rate_at_1_bar_per_s": -28.1, "its_range_over_the_methods": [-30.0, -25.7], "free_energy_of_reaction_eV": 0.76}, "400 °C": {"log10_prefactor_per_s": 12.6, "log10_rate_once_there_per_s": 7.6, "log10_rate_at_1_bar_per_s": -9.0, "its_range_over_the_methods": [-9.8, -7.9], "free_energy_of_reaction_eV": 1.28}, "900 °C": {"log10_prefactor_per_s": 12.5, "log10_rate_once_there_per_s": 9.6, "log10_rate_at_1_bar_per_s": -2.5, "its_range_over_the_methods": [-3.0, -1.9], "free_energy_of_reaction_eV": 1.98}}}}, {"cell": 3, "atoms_M_and_X": [19, 70], "chosen_for": "being typical", "outcome": "The path has one saddle. M and X stay bonded in the products.", "over_the_free_gas_and_the_bare_film_eV": {"before the top": {"r²SCAN+rVV10": -0.16, "r²SCAN": -0.05, "rev-vdW-DF2": -0.18, "PBE0-D3(BJ)": -0.17}, "top": {"r²SCAN+rVV10": 1.92, "r²SCAN": 2.02, "rev-vdW-DF2": 1.88, "PBE0-D3(BJ)": 1.86}, "products": {"r²SCAN+rVV10": 0.78, "r²SCAN": 0.88, "rev-vdW-DF2": 0.74, "PBE0-D3(BJ)": 0.69}}, "barrier_eV": {"r²SCAN+rVV10": 2.08, "r²SCAN": 2.07, "rev-vdW-DF2": 2.06, "PBE0-D3(BJ)": 2.03}, "r²SCAN+rVV10": {"zero-point_energies_to_add_eV": {"before the top": 0.03, "top": 0.12, "products": 0.3}, "top's_imaginary_wavenumber_with_the_rest_of_the_film_held_per_cm": 1423, "bare_film": {"M's_neighbours_Å": "N 1.44, N 1.46, N 1.47", "X's_neighbours_Å": "B 1.45, B 1.45, B 1.46", "angles_at_X_from_M_degrees": [119, 129], "distances_Å": {"M–X": 1.46}, "Bader_charges": {"M": 2.26, "X": -2.28}, "gap_at_Γ_eV": {"r²SCAN+rVV10": 2.4, "PBE0-D3(BJ)": 4.03}}, "before the top": {"distances_Å": {"M–X": 1.46, "M–Y": 3.23, "Y–H": 0.75, "X–H": 3.18}, "Bader_charges": {"M": 2.26, "X": -2.28, "Y": -0.03, "H": 0.02}, "Y's_neighbours_Å": "H 0.75", "gap_at_Γ_eV": {"r²SCAN+rVV10": 2.4, "PBE0-D3(BJ)": 4.03}}, "top": {"distances_Å": {"M–X": 1.6, "M–Y": 1.42, "Y–H": 1.07, "X–H": 1.28}, "Bader_charges": {"M": 2.24, "X": -2.15, "Y": -0.46, "H": 0.38}, "gap_at_Γ_eV": {"r²SCAN+rVV10": 2.36, "PBE0-D3(BJ)": 3.99}}, "products": {"distances_Å": {"M–X": 1.68, "M–Y": 1.23, "Y–H": 2.14, "X–H": 1.03}, "Bader_charges": {"M": 2.17, "X": -1.98, "Y": -0.64, "H": 0.47}, "Y's_neighbours_Å": "B 1.23", "gap_at_Γ_eV": {"r²SCAN+rVV10": 2.28, "PBE0-D3(BJ)": 3.91}}, "atoms_about_M_at_the_top_Å": "B(M) 0.00 0.00 0.00; H(Y) -0.14 1.42 -0.04; N 1.43 -0.30 -0.21; N -0.59 -0.46 1.29; H(H) -0.78 1.03 -0.81; N(X) -1.05 -0.16 -1.20; B 0.30 -0.62 2.38; B 2.29 -0.77 0.92; B -1.94 -0.99 1.41; B 2.22 -0.21 -1.42; B -2.41 -0.64 -0.90; B -0.85 -0.49 -2.61; N 1.75 -0.59 2.25; N -2.53 -1.57 0.22; N -0.15 -1.67 -3.05; N 0.57 1.65 -3.13; N -3.61 -0.27 -1.63; N -1.50 0.30 -3.67", "rates": {"25 °C": {"log10_prefactor_per_s": 9.4, "log10_rate_once_there_per_s": -25.8, "log10_rate_at_1_bar_per_s": -26.9, "its_range_over_the_methods": [-28.7, -25.9], "free_energy_of_reaction_eV": 1.39}, "400 °C": {"log10_prefactor_per_s": 9.3, "log10_rate_once_there_per_s": -6.3, "log10_rate_at_1_bar_per_s": -8.4, "its_range_over_the_methods": [-9.2, -8.0], "free_energy_of_reaction_eV": 1.91}, "900 °C": {"log10_prefactor_per_s": 9.1, "log10_rate_once_there_per_s": 0.1, "log10_rate_at_1_bar_per_s": -2.1, "its_range_over_the_methods": [-2.5, -1.8], "free_energy_of_reaction_eV": 2.62}}}}, {"cell": 3, "atoms_M_and_X": [35, 83], "chosen_for": "being typical", "outcome": "The path has one saddle.", "over_the_free_gas_and_the_bare_film_eV": {"before the top": {"r²SCAN+rVV10": -0.07, "r²SCAN": 0.05, "rev-vdW-DF2": -0.05, "PBE0-D3(BJ)": -0.08}, "top": {"r²SCAN+rVV10": 1.95, "r²SCAN": 2.05, "rev-vdW-DF2": 1.97, "PBE0-D3(BJ)": 1.82}, "products": {"r²SCAN+rVV10": 0.45, "r²SCAN": 0.55, "rev-vdW-DF2": 0.58, "PBE0-D3(BJ)": 0.31}}, "barrier_eV": {"r²SCAN+rVV10": 2.02, "r²SCAN": 2.0, "rev-vdW-DF2": 2.02, "PBE0-D3(BJ)": 1.9}, "r²SCAN+rVV10": {"zero-point_energies_to_add_eV": {"before the top": 0.08, "top": 0.18, "products": 0.31}, "top's_imaginary_wavenumber_with_the_rest_of_the_film_held_per_cm": 1230, "bare_film": {"M's_neighbours_Å": "N 1.44, N 1.45, N 1.49", "X's_neighbours_Å": "B 1.44, B 1.45, B 1.49", "angles_at_X_from_M_degrees": [110, 119], "distances_Å": {"M–X": 1.44}, "Bader_charges": {"M": 2.26, "X": -2.26}, "gap_at_Γ_eV": {"r²SCAN+rVV10": 2.4, "PBE0-D3(BJ)": 4.03}}, "before the top": {"distances_Å": {"M–X": 1.44, "M–Y": 4.53, "Y–H": 0.75, "X–H": 4.82}, "Bader_charges": {"M": 2.25, "X": -2.26, "Y": 0.03, "H": -0.04}, "Y's_neighbours_Å": "H 0.75", "gap_at_Γ_eV": {"r²SCAN+rVV10": 2.41, "PBE0-D3(BJ)": 4.04}}, "top": {"distances_Å": {"M–X": 1.65, "M–Y": 1.29, "Y–H": 1.0, "X–H": 1.43}, "Bader_charges": {"M": 2.21, "X": -2.08, "Y": -0.44, "H": 0.28}, "other_bonds_changed": {"made": {"B(M)–H(H)": 1}}, "gap_at_Γ_eV": {"r²SCAN+rVV10": 2.39, "PBE0-D3(BJ)": 4.02}}, "products": {"distances_Å": {"M–X": 2.53, "M–Y": 1.18, "Y–H": 2.03, "X–H": 1.02}, "Bader_charges": {"M": 2.11, "X": -1.92, "Y": -0.64, "H": 0.42}, "Y's_neighbours_Å": "B 1.18", "gap_at_Γ_eV": {"r²SCAN+rVV10": 2.39, "PBE0-D3(BJ)": 4.02}}, "atoms_about_M_at_the_top_Å": "B(M) 0.00 0.00 0.00; H(Y) 0.04 1.12 0.63; H(H) -0.81 0.64 0.84; N 1.17 -0.72 0.58; N -0.06 0.19 -1.50; N(X) -1.48 -0.57 0.45; B 1.62 -1.33 -0.65; B -0.36 -1.15 -2.03; B 1.03 -1.06 1.98; B -1.28 -1.68 1.35; B 0.91 1.07 -2.09; N 0.58 -2.12 -1.44; B -2.71 -0.12 -0.28; N 1.97 1.54 -1.18; N -0.23 -1.67 2.33; N -1.44 2.70 0.66; B 1.76 2.88 -0.75; N -3.34 1.15 0.14; B -0.36 3.53 0.18; B -1.57 2.47 2.12; B -2.73 2.47 -0.01; N 0.43 3.49 -1.11; N -3.40 -0.78 -1.39; N -2.19 -2.82 1.23; N -2.74 1.71 2.59", "rates": {"25 °C": {"log10_prefactor_per_s": 10.5, "log10_rate_once_there_per_s": -23.6, "log10_rate_at_1_bar_per_s": -28.5, "its_range_over_the_methods": [-30.2, -26.2], "free_energy_of_reaction_eV": 1.07}, "400 °C": {"log10_prefactor_per_s": 10.8, "log10_rate_once_there_per_s": -4.3, "log10_rate_at_1_bar_per_s": -9.1, "its_range_over_the_methods": [-9.9, -8.1], "free_energy_of_reaction_eV": 1.57}, "900 °C": {"log10_prefactor_per_s": 10.8, "log10_rate_once_there_per_s": 2.1, "log10_rate_at_1_bar_per_s": -2.5, "its_range_over_the_methods": [-3.0, -2.0], "free_energy_of_reaction_eV": 2.24}}}}], "run_times": ["r²SCAN+rVV10 relaxation of the film alone, in VASP, 3 runs (132 atoms): 158 to 298 s each on 16 vCPUs (AMD EPYC, Intel Xeon).", "a search for the reaction's paths with the learned potential PET-MAD and D3(BJ), 3 runs (134 atoms): 3,962 to 4,471 s each on 8 vCPUs (AMD EPYC, Intel Xeon).", "r²SCAN+rVV10 search for the saddle and its two sides, in VASP, with the learned potential PET-MAD choosing the steps, 6 runs (134 atoms): 1,005 to 6,761 s each on 16 vCPUs (AMD EPYC, Intel Xeon).", "r²SCAN+rVV10 relaxation of the products, in VASP, with the learned potential PET-MAD choosing the steps, 5 runs (134 atoms): 227 to 311 s each on 16 vCPUs (AMD EPYC, Intel Xeon).", "single points in r²SCAN+rVV10, then rev-vdW-DF2, then r²SCAN, then PBE0-D3(BJ), in VASP, 19 runs (2 to 134 atoms): 162 to 1,908 s each on 16 vCPUs (AMD EPYC, Intel Xeon).", "r²SCAN+rVV10 vibrations of the reacting atoms, by finite differences, in VASP, 20 runs (132 to 134 atoms): 455 to 1,642 s each on 16 vCPUs (AMD EPYC, Intel Xeon).", "r²SCAN+rVV10 single points with no spin, opposed spins and as a triplet, in VASP, 10 runs (134 atoms): 366 to 1,013 s each on 16 vCPUs (AMD EPYC, Intel Xeon).", "r²SCAN+rVV10 relaxation of the film once the gas is taken out, in VASP, with the learned potential PET-MAD choosing the steps, 5 runs (132 atoms): 124 to 230 s each on 16 vCPUs (AMD EPYC, Intel Xeon).", "r²SCAN+rVV10 relaxation and vibrations of the free gas, in VASP (2 atoms): 198 s on 16 vCPUs (AMD EPYC)."]}